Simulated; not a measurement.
{"formula": "In2VO5", "space_group": "Cmcm", "property": "refractive index and optical absorption", "method": {"name": "r²SCAN+U by independent particles, moved to HSE06's gap, without excitons, local fields, phonons or spin–orbit coupling", "program": "dft", "known_error": "We have no test on magnets, and in our tests on 54 other crystals with direct gaps over 1.2 eV, it missed the refractive index measured below the gap by 3% on average."}, "notes": ["Spin–orbit coupling, which is left out, may change the gap and this spectrum.", "The onsets share the error of HSE06's gap. In our tests on seven magnetic oxides of Ti or V, HSE06's gap was 0.9 to 2.2 eV wider than the measured one.", "The remaining notes are on the crystal's structure and ground state.", "r²SCAN+U can choose the wrong magnetic order, or give one to a crystal that really has none.", "A U can give moments to a compound with one d electron that really has none, as it does the metal SrVO₃, and VO₂, whose ions really pair."], "caution": "Some of these results are doubtful; see the notes after them.", "structure": {"cell": {"a": 3.791, "b": 10.731, "c": 10.344}, "sites": [["In", "8f", 0, 0.1393, 0.0665], ["V", "4c", 0, 0.8334, 0.25], ["O", "4c", 0, 0.2854, 0.25], ["O", "8f", 0, 0.0492, 0.6211], ["O", "8f", 0, 0.2926, 0.5933]], "relaxed_in": "r²SCAN+U (U = 1 eV on V)", "starting_structure": "a calculated one from the Alexandria database"}, "values": {"refractive_index_at_long_wavelengths": 2.05, "electronic_permittivity": 4.19, "refractive_index_at_589_nm": 2.12, "refractive_index_at_589_nm_by_polarisation": {"along a": 2.16, "along b": 2.1, "along c": 2.09}, "birefringence_at_long_wavelengths": 0.052, "birefringence_at_589_nm": 0.068, "abbe_number": 17, "onset_of_direct_absorption_at_1_per_μm_eV": 2.84, "onset_above_band_gap_eV": 0.1, "onset_of_direct_absorption_at_10_per_μm_eV": 4.43, "direct_absorption_at_589_nm_per_μm": 0, "efficiency_of_an_ideal_solar_cell_0.5_μm_thick_by_direct_absorption_percent": 5.3}, "ground_state": {"method": "r²SCAN+U", "program": "dft", "energy_above_hull_meV_per_atom": 92, "magnetic_order": "antiferromagnetic"}, "notes_on_the_results": {"notes": ["Every transition is moved up by 1.63 eV, which makes the least direct gap 2.78 eV, as in HSE06. The band gap in HSE06 is 2.74 eV, and without phonons nothing is absorbed between the two.", "The transition across r²SCAN+U's least direct gap is forbidden or nearly so: its Kane energy 2|p|²/m is under 0.01 eV. The first transition at that point whose mean Kane energy is 1 eV or more lies 2.15 eV higher.", "Some polarisation reaches 1 per μm at 2.81 eV, and at 3.14 eV all of them do, a spread of 0.32 eV. By axis, it is first reached at 2.81 eV along a, 3.14 eV along b and 2.83 eV along c.", "Up to 10 eV, the mean ε₂, smoothed, has peaks of 0.48 at 3.2 eV, 0.28 at 3.9 eV, 4.0 at 5.6 eV and 5.2 at 8.1 eV.", "Sunlight (AM1.5G) offers 3.6 mA/cm² above the band gap of 2.74 eV, of which a film 500 nm thick on a mirror, with no reflection at its front, absorbs 2.4. With only the radiative loss of a perfect absorber with that gap, a film's efficiency would be 5.3%. That is as uncertain as the absorption near the edge.", "The shift exceeds the gap that it corrects, so the strength of the absorption near the edge is uncertain. Where that absorption is strong, the index is uncertain too, even at long wavelengths. In a magnet one shift for all transitions is crude, and those within an ion's own shell, which colour many such crystals, are missing.", "The remaining notes are on the crystal's structure and ground state.", "Another structure of this formula, one from the Materials Project in space group Pna2_1, lies 92 meV per atom below the crystal."]}, "run_times": {"this_property": ["HSE06 single point with band energies (32 atoms, 24 k-points, bands at 6 k-points, spin-polarised): 2.2 min on 16 vCPUs (AMD EPYC).", "r²SCAN+U single point with independent-particle optics, 2 runs (32 atoms, 90 k-points, spin-polarised): 35 s (1 k-point for the optics, 61 empty bands) and 22 min (112 empty bands) on 16 vCPUs (AMD EPYC).", "Together these used 6.7 vCPU-hours."]}}